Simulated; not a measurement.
{"film": "amorphous In–Ga–Zn oxide (In:Ga:Zn = 2:1:1)", "defect": "one added H", "series": "Added H atoms in amorphous In–Ga–Zn oxide (In:Ga:Zn = 2:1:1), from site to site", "method": "Plane-wave PAW DFT in our DFT code, at the one k-point (¼, ¼, ¼) and at the film's own fixed lattice. r²SCAN found the structures, with the middle of a smooth cutoff at 330 eV in the searches and then at 540 eV. HSE06, DD-PBE0 and HISS are single points at those structures, at 510 eV. DD-PBE0 has 1/ε∞ = 0.267 of exact exchange, by the film's calculated ε∞, and HISS is a double range-separated hybrid. An even number of electrons was relaxed without spin, and then tested for a lower magnetic state in r²SCAN, but in the hybrids only at saddles with a narrow gap. \"HSE06, relaxed\" is no single point, but has each structure converged again in HSE06. At each charge DFT relaxed starting structures about the site, and for a full shell that stayed there a learned potential proposed more. The lowest form at the site was taken, which needn't be the lowest in the cell. Where hops were searched, it then settled, step by step, into any lower minimum that it reaches with its electrons kept, either over less than 0.2 eV or, if that minimum is no hop away, by a way no higher than its lowest hop. Values are for the settled form unless they say otherwise. H was searched throughout one sphere, of radius 3.5 Å about an O, so its forms lie at different places. At +1 it's a hydroxyl. At −1 it was searched as H⁻ on metal, and separately as a hydroxyl beside two electrons that metals trap within 4.2 Å of the H, and a level takes the lower of those in each method unless it says otherwise. That second search mostly began by drawing two metals together as the O between them made way. It had no learned potential, hops or settling, so how fast its form arises is unknown, and charge 0 wasn't started from it. A formation energy has the Fermi level at the conduction edge, counts O from ½O₂ and H from ½H₂ at rest, and has Kumagai and Oba's correction for a charge's images. A level (q/q′) is the Fermi level at which those charges tie. Levels are counted from the same method's conduction edge in the perfect cell, with its atoms at rest, so a negative one is in the gap and a positive one in the band. That edge is at Γ, from a 2×2×2 mesh. Electrons that spread over more than a quarter of the atoms are the band's, and give no value. Atoms' shares and charges, lengths and harmonic wavenumbers are r²SCAN's. A free energy adds the ideal gas and three modes for each atom that comes or goes, and no other change in the film's vibrations or edges. To see whether the glass itself had relaxed, each full shell's form was undone, with any missing O put back in the best of up to 25 holes. A form one hop away wasn't, and may include such a gain. It's the end of one of the lowest few hops, and others may end lower. In, Ga and Zn count as bonded to O within 2.65, 2.35 and 2.5 Å, and to H within 2.45, 2.2 and 2.25. A bond to O is broken or made if it passes that by 0.15 Å on both sides. Coordinates are in Å from the O, the vacant site, the H or the middle of two H.", "film's_making": "The film is modelled by 8 cubic, periodic and stoichiometric cells of 171 atoms, with no surface and no hydrogen of their own. A learned potential cooled each from a melt, at 10 K/ps from 1,900 to 700 K, at no pressure. r²SCAN relaxed the cells to zero pressure, though a cube keeps a shear stress of about 1 GPa, and aged them: it put a vacancy (neutral, and +2) or a proton at each O, or a hydride beside each metal atom, relaxed, undid that and relaxed again, and kept any form that was over 0.04 eV lower with no O–O or metal–metal bond. A wider search can still find lower ones. A sputtered or ALD film isn't made so, and its structure may differ.", "known_errors": "At 34 sites r²SCAN's search was repeated with twice the effort and another seed. Of their 60 forms, 49 kept their energy within 0.05 eV. Seven came out lower, by up to 0.4 eV (about 30% of r²SCAN's gap), and four higher, by up to 0.75. Forms in five compositions were relaxed again in cells eight times as large, in r²SCAN at the lower cutoff and with no new search. Some bare vacancies then gave their electrons to the band, and fell by 0.4 to 1.5 eV (30% of r²SCAN's gap or more), so the small cell can hold forms that a film wouldn't. They were all three neutral ones whose filled level lay within 0.3 eV of the conduction edge, three of 13 from there to 0.7, and seven of nine at +1 within 0.6, but none of 13 deeper forms. With electrons kept at the defect, 39 levels moved by 0.05 eV (root mean square; 4% of that gap), and 81 formation energies by 0.06, but 20 others, in which more than five atoms move over 0.5 Å, by 0.18 (15%). At the same structures, 16 r²SCAN levels differed in VASP by 0.04 eV, and 40 formation energies by 0.07 (root mean squares; 3 and 5% of the gap). From each method's conduction edge, 29 levels lay on average 0.57 eV higher in r²SCAN than in the RPA with G₀W₀'s edge, and 0.40 higher in HSE06 (19 and 14% of G₀W₀'s gap). DD-PBE0's and HISS's differed from the RPA's by 2 and 5% of it (root mean squares), though their gaps are 17% wider. Those tests were made before the hydroxyl was searched at −1. With about twice the starts its energy stayed within 0.05 eV at 17 of 24 sites, fell at six, by up to 0.3 eV (about 25% of r²SCAN's gap), and rose at one, by 0.4. A site then also starts from the whole cell's other minima, which lowered about one in eight, by a median of 0.3 eV and up to 1.2. Others may be missed by as much. In cells eight times as large, 20 forms with two electrons trapped beside one H were relaxed again too. Five of the nine whose filled level lay over r²SCAN's conduction edge or within 0.3 eV of it gave them to the band, but none of 11 deeper ones. With their electrons kept, their levels moved by 0.05 eV (root mean square; 3% of r²SCAN's gap). With the hydroxyl, 13 r²SCAN levels differed in VASP by 0.02 eV (2% of the gap), and 11 lay on average 0.57 eV over the RPA's, HSE06's 0.36 over, DD-PBE0's 0.04 under and HISS's 0.06 over (19, 12, 1 and 2% of G₀W₀'s gap). The correction for images puts its whole charge at the H, which by a model of two point charges lowers its level by about 0.02 eV.", "lab_check": "We found no measured thermodynamic level or formation energy of this defect in an amorphous film, so those and their trends with composition are unchecked. r²SCAN and HSE06 make H a shallow donor in crystalline ZnO, In₂O₃ and β-Ga₂O₃, as H or muonium is observed to be, while DD-PBE0 and HISS put its (+1/−1) level 0.3 eV under β-Ga₂O₃'s conduction edge. In dense amorphous InGaZnO₄ each method makes the lowest H⁺ stabler than the lowest H⁻ up to the conduction edge, in all eight cells, and in HSE06 no neutral atom was stable at any of 58 sites, as measured carriers and muons imply. A hydroxyl beside two trapped electrons, which was searched after that check, is stabler than the cell's lowest H⁺ at the edge in one of them in DD-PBE0 and HISS, and in none in r²SCAN or HSE06. With no bar set, H⁻'s filled level there (at the 50 or so sites where it stood out from the valence band) was on average 27% shallower in HSE06 than a measured state that grows with H but may be OH's, and 3 to 6% deeper in HISS and DD-PBE0. Five of hydrogen's harmonic wavenumbers in crystalline ZnO and In₂O₃ were 5.3% from measured ones in r²SCAN (root mean square, with the stretches' anharmonicity taken out), which just misses our bar of 5%. HSE06's gap of amorphous InGaZnO₄ is 21% under measured ones, and DD-PBE0's and HISS's are 8 to 9% over.", "cell": {"atoms": "In36 Ga18 Zn18 O99", "side_Å": 13.0, "film's_density_g/cm³": 6.1}, "site": "cell 6, site 131, an O that was chosen at random, apart from its cell's others", "cell's_gap_eV": {"r²SCAN": 1.04, "HSE06": 2.12, "DD-PBE0": 2.97, "HISS": 3.05, "HSE06, relaxed": 2.19}, "calculated_static_permittivity_in_the_correction": 13.8, "charges": [{"charge": "+1", "starting_structures": "57, of which 10 went to another place or bonding", "hydrogen_is": "a hydroxyl", "hydrogen": [{"nearest_O_Å": 0.989, "next_O_Å": 1.81, "between_those_O_Å": 2.79, "nearest_O's_metals": "In at 2.25 Å (6 O), In at 2.29 Å (6 O), In at 2.38 Å (5 O)", "Bader_charge_e": 0.6}], "from_the_chosen_site_Å": 3.08, "film's_change": {"furthest_move": "In by 1.10 Å", "move_over_0.5_Å": "1 In, 3 O and 1 Zn", "bonds_broken": "3 In–O and 1 Zn–O", "bonds_made": "4 In–O and 1 Zn–O"}, "atoms_within_3.5_Å_xyz": "H 0.00 0.00 0.00; O 0.68 0.33 0.63; O -1.28 -0.45 -1.20; In -0.68 0.70 2.44; In 2.34 -1.18 0.50; In 0.35 -0.96 -2.52; Ga -2.54 0.79 -0.66; In 0.84 2.68 0.27; O -2.48 0.78 1.20; O 2.14 -1.41 -1.55; O -0.83 -1.33 2.71; O 1.78 2.11 -1.56; O 0.04 2.62 2.16; O 1.25 -3.12 0.83; O -0.26 -3.05 -1.62", "H's_wavenumbers_cm⁻¹": [3262, 1128, 891], "formation_energy_eV": {"r²SCAN": -1.04, "HSE06": -0.86, "DD-PBE0": -0.5, "HISS": -0.45, "HSE06, relaxed": -0.81}, "of_which_the_images'_correction_in_r²SCAN_eV": 0.08}, {"charge": "0", "searched_without": "any start from the hydroxyl beside trapped electrons, which with one electron may be a form too, and the lowest", "starting_structures": "2, of which 1 trapped their charge elsewhere in the film and 1 gave electrons to the conduction band", "no_form": "r²SCAN found none here, and the hybrids weren't tried."}, {"charge": "−1", "searched_as": "H⁻ on metal", "starting_structures": "45, of which 4 went to another place or bonding and 10 gave electrons to the conduction band", "hydrogen_is": "H on metal", "hydrogen": [{"nearest_O_Å": 2.414, "its_metals": "Ga at 1.54 Å (3 O), In at 2.32 Å (6 O)", "Bader_charge_e": -0.38}], "from_the_chosen_site_Å": 3.25, "film's_change": {"furthest_move": "O by 1.18 Å", "move_over_0.5_Å": "2 O and 1 Zn", "bonds_broken": "2 Ga–O and 2 Zn–O", "bonds_made": "2 In–O and 2 Zn–O"}, "atoms_within_3.5_Å_xyz": "H 0.00 0.00 0.00; Ga 0.29 -1.28 0.80; In -1.59 0.07 -1.69; O -0.92 1.96 -1.06; O -2.34 -0.60 0.46; O 0.62 -0.77 -2.38; O 2.02 -0.83 1.42; O 2.48 0.89 -1.05; In 1.08 2.33 -1.34; O -0.26 -2.90 0.05; O -0.34 -1.64 2.53; In -1.88 -0.04 2.52; O 1.37 2.74 0.97; In 2.90 1.19 0.98; O -0.29 1.02 3.15; O -1.96 -2.07 -1.95; In 0.02 -2.71 -2.15", "H's_wavenumbers_cm⁻¹": [2017, 841, 552], "formation_energy_eV": {"r²SCAN": 1.14, "HSE06": 1.09, "DD-PBE0": 0.72, "HISS": 0.71, "HSE06, relaxed": 1.02}, "of_which_the_images'_correction_in_r²SCAN_eV": 0.03, "to_add_for_a_free_energy_eV": {"for its H, against 0.05 bar of H₂": {"100 °C": 0.33}}}, {"charge": "−1", "searched_as": "a hydroxyl beside two trapped electrons", "starting_structures": "93, of which 61 gave electrons to the conduction band, 5 went to another place or bonding and 6 trapped their charge elsewhere in the film", "hydrogen_is": "a hydroxyl", "hydrogen": [{"nearest_O_Å": 0.985, "next_O_Å": 1.67, "between_those_O_Å": 2.64, "nearest_O's_metals": "Ga at 1.94 Å (5 O), In at 2.20 Å (6 O)", "Bader_charge_e": 0.61}], "trapped_electrons": {"of_the_highest_filled_level": "In with 3 O has 17% (and gains 0.66 e), In with 4 O has 11% (and gains 0.41 e)", "closest_of_those_metals": "In–In at 2.93 Å, against 3.65 in the perfect film"}, "from_the_chosen_site_Å": 2.63, "film's_change": {"furthest_move": "O by 3.70 Å", "move_over_0.5_Å": "4 O, 1 Zn and 1 In", "bonds_broken": "4 In–O, 1 Ga–O and 1 Zn–O", "bonds_made": "1 In–O, 1 Ga–O and 1 Zn–O"}, "atoms_within_3.5_Å_xyz": "H 0.00 0.00 0.00; O 0.26 -0.55 0.77; O -0.42 0.69 -1.46; Ga 0.66 -2.37 0.22; O 1.84 1.60 0.66; Ga -1.57 1.94 -0.79; O -1.44 1.95 1.06; O -1.94 -1.88 -0.05; O 0.78 -1.97 -1.69; In -1.27 -1.20 -2.09; In 1.63 0.91 -2.01; In -1.41 -1.20 2.05; In 0.34 1.77 2.26; In 3.18 0.03 0.57; O 2.48 -2.03 0.79; O -0.74 0.29 3.31; O 0.13 -2.78 2.06; O -3.20 1.02 -0.97", "H's_wavenumbers_cm⁻¹": [3253, 1120, 967], "trapped_electrons'_Kohn–Sham_level_eV": {"r²SCAN": -0.7, "HSE06": -1.34, "DD-PBE0": -2.12, "HISS": -1.91, "HSE06, relaxed": -1.43}, "formation_energy_eV": {"r²SCAN": 1.39, "HSE06": 1.11, "DD-PBE0": 0.74, "HISS": 0.79, "HSE06, relaxed": 1.07}, "of_which_the_images'_correction_in_r²SCAN_eV": 0.06, "relaxed_at_+1,_in_r²SCAN_at_the_lower_cutoff": {"over_the_form_given_at_+1_eV": 2.42, "film's_furthest_atom_from_its_first_place_Å": 2.64}}], "level_(+1/−1)_from_the_conduction_edge_eV": {"r²SCAN": 1.09, "HSE06": 0.98, "DD-PBE0": 0.61, "HISS": 0.58, "HSE06, relaxed": 0.92}, "that_level_with_each_form_at_−1_eV": {"searched as H⁻ on metal": {"r²SCAN": 1.09, "HSE06": 0.98, "DD-PBE0": 0.61, "HISS": 0.58, "HSE06, relaxed": 0.92}, "searched as a hydroxyl beside two trapped electrons": {"r²SCAN": 1.21, "HSE06": 0.98, "DD-PBE0": 0.62, "HISS": 0.62, "HSE06, relaxed": 0.94}}, "stable_charge_at_the_conduction_edge,_before_any_hop": {"r²SCAN": "+1", "HSE06": "+1", "DD-PBE0": "+1", "HISS": "+1", "HSE06, relaxed": "+1"}, "those_methods_agree_on_it": true, "notes": ["At charge +1, the film doesn't go back once the defect is undone, but in r²SCAN stays 0.18 eV over where it began.", "In the first form at −1, the film doesn't go back once the defect is undone, but in r²SCAN stays 0.23 eV over where it began.", "In the second form at −1, a start whose charge was trapped further off, and so doesn't count as this defect's, lay 0.1 eV lower in the search.", "In the second form at −1, the film doesn't go back once the defect is undone, but in r²SCAN stays 2.97 eV over where it began."], "note_on_the_runs": "A run of rough relaxations has up to four, with the time of all and the steps of the longest.", "run_times": ["rough r²SCAN relaxations of a search, in our DFT code, 31 runs (171 to 172 atoms): 40 to 551 s each on 8 vCPUs (AMD EPYC).", "relaxations with a learned potential, and not DFT, 2 runs (172 atoms): 7 to 8 s each on one shared H100.", "rough r²SCAN relaxations of a search, in our DFT code, 29 runs (171 to 172 atoms): 72 to 2,202 s each on 4 vCPUs (AMD EPYC, Intel Xeon).", "r²SCAN relaxation and single point, in our DFT code, 7 runs (171 to 172 atoms): 177 to 341 s each on 8 vCPUs (AMD EPYC, Intel Xeon).", "single points in HSE06, DD-PBE0, HISS, with the search for lower states, in our DFT code, 2 runs (172 atoms): 47 to 50 s each on one H100.", "HSE06 relaxation and single point, in our DFT code, 2 runs (172 atoms): 27 to 38 s each on one H100.", "r²SCAN force constants by finite differences, in our DFT code, 3 runs (172 atoms): 198 to 919 s each on 8 vCPUs (AMD EPYC, Intel Xeon).", "single points in HSE06, DD-PBE0, HISS, with the search for lower states, in our DFT code, 2 runs (171 to 172 atoms): 41 to 58 s each on one H200.", "HSE06 relaxation and single point, in our DFT code, 2 runs (171 to 172 atoms): 22 to 31 s each on one H200.", "the molecule H₂ in each method, in our DFT code (2 atoms): 179 s on 8 vCPUs (AMD EPYC).", "single points in r²SCAN, HSE06, DD-PBE0, HISS, with the search for lower states, in our DFT code (171 atoms): 135 s on one H200.", "single points in HSE06, with the search for lower states, in our DFT code (171 atoms): 36 s on one H200."]}